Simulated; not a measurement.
{"formula": "SrZnO2", "space_group": "P3_121", "property": "Raman spectrum", "method": {"name": "harmonic modes at Γ, from force constants, Born charges and Raman tensors by perturbation theory in r²SCAN, with Placzek's formula for a powder's areas at 532 nm and 300 K, off resonance", "program": "The DFT code, with our own scripts for the modes, their symmetries and their areas", "known_error": "In our tests on 40 insulators, half of 110 measured Raman lines were met within 1.4%, and nine in ten within 7%; the line of largest area was the one that is measured strongest in 8 of 10 crystals (whose spectra we took from memory), and no efficiency was set against a measured one."}, "notes": ["Strongest means of largest area. Widths aren't calculated, and a narrow line may stand taller.", "Only a few kinds of bond are examined in naming a mode's motion, so it may also stretch others.", "Polar modes are given at their transverse frequencies, with only the Raman area that is scattered within about 15 cm⁻¹ of those. Their longitudinal and oblique waves scatter at other frequencies, and are left out of the lines, the total and the shares.", "Stability away from Γ wasn't calculated.", "The remaining notes are on the crystal's structure and ground state.", "The gap in r²SCAN is typically 20 to 30% too narrow, by our tests."], "caution": "Some of these results are doubtful; see the notes after them.", "values": {"lines_allowed_by_symmetry": 16, "strongest_line_cm-1": 140, "strongest_line_percent_of_area": 30, "strongest_line_efficiency_1e-9_per_cm_per_sr": 48, "total_efficiency_1e-9_per_cm_per_sr": 160, "lines": [{"frequency_cm-1": 47, "symmetry": "E", "area_percent_of_strongest": null, "kinetic_energy_and_motion": "Sr 64%, O 21%, Zn 15%"}, {"frequency_cm-1": 127, "symmetry": "E", "area_percent_of_strongest": 10, "kinetic_energy_and_motion": "Sr 67%, Zn 28%"}, {"frequency_cm-1": 136, "symmetry": "A1", "area_percent_of_strongest": 46, "kinetic_energy_and_motion": "Zn 51%, Sr 46%"}, {"frequency_cm-1": 140, "symmetry": "A1", "area_percent_of_strongest": 100, "kinetic_energy_and_motion": "Sr 52%, Zn 43%"}, {"frequency_cm-1": 151, "symmetry": "E", "area_percent_of_strongest": 1, "kinetic_energy_and_motion": "Zn 58%, Sr 33%"}, {"frequency_cm-1": 197, "symmetry": "E", "area_percent_of_strongest": 17, "kinetic_energy_and_motion": "Sr 45%, Zn 40%, O 15%"}, {"frequency_cm-1": 212, "symmetry": "E", "area_percent_of_strongest": 2, "kinetic_energy_and_motion": "Zn 49%, Sr 26%, O 25%"}, {"frequency_cm-1": 248, "symmetry": "E", "area_percent_of_strongest": 10, "kinetic_energy_and_motion": "O 76%"}, {"frequency_cm-1": 273, "symmetry": "A1", "area_percent_of_strongest": 12, "kinetic_energy_and_motion": "O 98%"}, {"frequency_cm-1": 299, "symmetry": "E", "area_percent_of_strongest": 39, "kinetic_energy_and_motion": "O 75%, Zn 22%"}, {"frequency_cm-1": 315, "symmetry": "E", "area_percent_of_strongest": 2, "kinetic_energy_and_motion": "O 78%, Zn 21%"}, {"frequency_cm-1": 321, "symmetry": "A1", "area_percent_of_strongest": 15, "kinetic_energy_and_motion": "O 99%"}, {"frequency_cm-1": 355, "symmetry": "E", "area_percent_of_strongest": 21, "kinetic_energy_and_motion": "O 91%"}, {"frequency_cm-1": 530, "symmetry": "E", "area_percent_of_strongest": 8, "kinetic_energy_and_motion": "O 91%; stretches Zn–O"}, {"frequency_cm-1": 532, "symmetry": "A1", "area_percent_of_strongest": 39, "kinetic_energy_and_motion": "O 95%; stretches Zn–O"}, {"frequency_cm-1": 642, "symmetry": "E", "area_percent_of_strongest": 12, "kinetic_energy_and_motion": "O 96%; stretches Zn–O"}], "optical_modes_by_where_symmetry_allows_them": {"Raman": "5A1", "infrared": "6A2", "Raman and infrared": "11E"}, "mean_electronic_permittivity": 3.64}, "structure": {"cell": {"a": 5.681, "c": 6.517}, "sites": [["Sr", "3a", 0.3485, 0, "1/3"], ["Zn", "3b", 0.4061, 0, "5/6"], ["O", "6c", 0.0986, 0.6866, 0.9464]], "relaxed_in": "r²SCAN", "starting_structure": "a calculated one from the Alexandria database"}, "ground_state": {"method": "r²SCAN", "program": "dft", "energy_above_hull_meV_per_atom": 27, "magnetic_order": "none"}, "notes_on_the_results": {"notes": ["Its lines under 50 cm⁻¹ aren't counted among the strongest, in the shares or in the efficiencies. They lie close to the laser's own line, and their areas go nearly as the inverse square of an unsure frequency. As calculated, and in percent of the strongest line above 50 cm⁻¹, the area is 16 at 47 cm⁻¹.", "In the vibration at 140 cm⁻¹, with the largest move of an atom taken as 0.1 Å, the first-order changes of length include −0.02 to +0.03 Å for Zn–O (1.91 to 2.01 Å long, and changing most at 2.01) and −0.04 to +0.03 Å for Sr–O (2.47 to 2.50 Å long, and changing most at 2.47).", "With a least direct gap of only 2.75 eV in r²SCAN, the Raman strengths are rough, and in our test a gap of 1.2 eV gave ZnO the wrong strongest line. They grow fast as a gap narrows, so any error in the gap shows in them, and a laser of 2.33 eV that is near the real gap, or above it, gives other strengths, by resonance.", "The remaining notes are on the crystal's structure and ground state.", "The crystal lies 27 meV per atom above another structure of this formula, a measured one (COD 1540012) in space group Pnma."]}, "run_times": {"this_property": ["r²SCAN DFPT Γ-point phonons, permittivity and Born charges with their ground state (12 atoms, 100 k-points, further k-points of its own for the field's response): 26 s on 16 vCPUs (AMD EPYC).", "r²SCAN DFPT Raman tensors and χ⁽²⁾ with their ground state (12 atoms, 4×4×4 k-mesh, 5×5×5 k-mesh for the density and further k-points of its own for the field's response): 50 s on 16 vCPUs (AMD EPYC).", "Together these used 20 vCPU-minutes."]}}